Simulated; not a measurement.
{"property": "formation energy and charge levels of a defect in a 2D semiconductor or insulator", "host": "monolayer GaSe (GaSe type)", "formula": "GaSe", "defect": "Ga on a site of Se beside a vacancy on a site of Se in the same plane of atoms", "symbol": "Ga_Se–v_Se", "series": ["Atoms on a site of Se, beside a vacancy on a site of Se in the same plane of atoms, in monolayer GaSe, with what is put in changing", "Monolayers with Ga on the site of an anion beside a vacancy on the site of an anion in the same plane of atoms, with the host changing"], "method": "Plane-wave PAW DFT in our DFT code, on a free-standing monolayer that repeats only in its plane, with no symmetry and no vibrations. r²SCAN+rVV10 made 71 rough relaxations in a cell of 48 sites at one k-point, from different sites, remade bonds, random moves and net spins, and from the lowest neutral shapes among 120 relaxations in a learned potential. The search had no starts from the learned potential PET-MAD. In 3,051 other cases its starts gave a neutral form over 0.1 eV (4% of a typical gap) below the other first starts' in 1.0%, and such a form of another defect in 2.4%. That test covered only neutral states. r²SCAN+rVV10 relaxed the lowest few at each charge in the main cell of 144 sites at Γ, and HSE06, which has no dispersion here, relaxed the lowest few of those, and each charge's shape at the next. r²SCAN+rVV10 also tried HSE06's lowest. rev-vdW-DF2 relaxed only r²SCAN+rVV10's lowest, or failing that HSE06's. Each of these three functionals has its own lattice, which is held. Forces were brought under 0.025 eV/Å. The charges from −2 to +2 were tried. The screened hybrid is a single point on HSE06's structure. It is r²SCAN with a share of exact exchange that follows the sheet's calculated screening, from 13% at short range to 100% at long range. Spin–orbit coupling is only in the values that name it, which are single points with any moment along the normal. Each listed charge's lowest state in the main cell was tested by our DFT code's search for lower electronic states. A charged cell is corrected to a lone defect by our own form of the dielectric-slab correction (after Komsa and others, Phys. Rev. X 4, 031044), with r²SCAN+rVV10's static polarisabilities and the far atoms' potentials.", "lab_check_and_known_error": "This kind missed its lab check for levels, sites and ionisation energies, and passed it for the type of doping. The levels were measured by tunnelling in Mo and W dichalcogenides on substrates, while these sheets are free, and are themselves uncertain by 0.1 to 0.35 eV. With spin–orbit shifts added, HSE06's one-electron levels missed 21 measured depths by 0.30 eV on average (14% of the gap, against a mark of 10%), mostly by being shallower, and ordered 87% of clearly different pairs rightly. Its charge transition levels missed 12 by 0.29 eV (15%), the screened hybrid's by 0.27 (14%), and both ordered only 55% rightly. HSE06 had the measured type of doping in 24 of 26 cases, and the site, shape or spin in 10 of 14, some of them measured on thicker crystals, and two hosts' ionisation energies missed by 3% on average. Before doubtful measurements were set aside those were 25 of 29, 10 of 15 and, for three hosts, 6%. No formation energy was checked against a measurement. In r²SCAN+rVV10, and mostly in Mo and W dichalcogenides, a cell about twice as large moved formation energies and levels by 0.02 eV on average (under 1% of the mean energy or gap), though a shallow carrier's can move by 0.2. In that functional VASP repeated 49 formation energies to 0.02 eV on average (0.7% of their mean size), and 99 levels to under 0.01 eV (0.3% of the gap). In 59 cases from across this kind, a search with three times the starts found an HSE06 state that was over 0.1 eV lower (4% of a typical gap) at 10 of 195 charges, by up to 0.85 eV, though at none in a Mo or W dichalcogenide.", "definitions": "A defect counts as named while its guests stay near their sites and no other atom leaves its own by most of a bond. Other defects of the same atoms, such as swaps, weren't searched in full. Charge transition levels are thermodynamic, between the lowest shapes and spins found at each charge, and include the weakly screened energy of charging a sheet in vacuum. Of the band gaps, only the screened hybrid's and G₀W₀'s have that energy too, so a level just beyond another method's edge (a negative depth) can be inside a free sheet's gap. The screened hybrid's depths can be a few tenths of an eV too large, as its gap is mostly wider than G₀W₀'s and lacks spin–orbit coupling. A substrate or a dielectric would narrow the gap, and make donors and acceptors shallower. A carrier spreads over the cell if its mean weight on the outer half of the atoms is over 60% of that on all. A charge that is only such a carrier isn't counted, and a method that doesn't hold a charge has no value for its levels. A defect that is positive at mid-gap acts as a donor, and one that is negative as an acceptor, while a neutral one may still be a deep trap. There two charges are given where a level lies within 0.1 eV, and a neutral defect's spread carrier counts as given up. The screening length is 2π times the in-plane polarisability. One-electron levels are Kohn–Sham eigenvalues above that method's valence band, aligned by the far atoms with no charge correction. They're among the ten bands on either side of the last filled one, less those that spread over the cell. Without spin or spin–orbit coupling each holds two electrons. HSE06's solid reservoirs have r²SCAN+rVV10's cells, which are scaled to its own minimum unless they hold layers, chains or molecules. In a limit that is rich in one of the host's elements, the monolayer sets the other's, and no further compound is considered. A method in which the monolayer is unstable against its elements has no such limits. Heights count from the bent sheet, and nearest atoms are in Å from the defect's middle, with z along the normal. Moments are Hirshfeld's. A small v is a vacancy.", "notes": ["Ga_Se–v_Se(+2) is counted, in r²SCAN+rVV10 and the runs that start from it, with another shape. There: One Ga lies 0.20 Å outwards and 1.19 Å sideways from a site of Ga, with 3 Ga at 2.50, 2.66 and 2.89 Å and 1 Se at 2.61 Å. One Ga lies 1.08 Å from the sheet's middle plane, in a hollow, with 4 Ga at 2.50, 2.62, 2.64 and 2.72 Å. A site of Se is empty, and around it Ga–Ga is 3.93 Å, against 3.75 Å in the perfect sheet. A site of Se is empty, and around it Ga–Ga is 4.03 Å, against 3.75 Å in the perfect sheet.", "Ga_Se–v_Se(+2) ended with another shape in rev-vdW-DF2 than it started with.", "Ga_Se–v_Se(-1) is counted, in r²SCAN+rVV10 and the runs that start from it, with another shape. There: One Ga lies 0.69 Å inwards and 0.39 Å sideways from a site of Se, with 3 Ga at 2.39, 2.43 and 2.48 Å. A site of Se is empty, and around it Ga–Ga is 2.61, 2.86 and 3.50 Å, against 3.75 Å in the perfect sheet. The two sites are 3.75 Å apart, in one plane of atoms. Of the host's atoms, these have drawn together: Ga–Ga from 3.75 to 2.61 Å.", "In the screened hybrid the charge +2 isn't listed as stable, since it's the lowest only at Fermi levels where the perfect sheet itself traps carriers, or within 0.05 eV of those."], "host_values": {"lattice_constants_Å": {"HSE06": [3.776], "r²SCAN+rVV10": [3.751], "rev-vdW-DF2": [3.793]}, "bonds_in_HSE06_Å": {"Ga–Ga": [2.46], "Ga–Se": [2.47]}, "band_gap_eV": {"HSE06": 2.85, "screened hybrid": 3.74, "r²SCAN+rVV10": 2.59, "rev-vdW-DF2": 1.86, "r²SCAN+rVV10 with spin–orbit coupling": 2.57, "G₀W₀ from r²SCAN, on HSE06's structure": 3.68}, "valence_band_from_the_vacuum_eV": {"HSE06": -6.31, "screened hybrid": -6.79, "r²SCAN+rVV10": -6.08, "rev-vdW-DF2": -6.02, "r²SCAN+rVV10 with spin–orbit coupling": -6.06}, "static_screening_length_in_r²SCAN+rVV10_Å": 37.5, "carriers_trapped_by_the_perfect_sheet": {"about": "In the same cells and methods, the sheet with no defect was searched for a pair of holes or of electrons that traps itself, from joined atoms and broken bonds, and in HSE06 for a single carrier, from a few distortions. A positive depth means that they are lower trapped than in the band, and a negative one that the state is metastable. No barrier to trapping was calculated, and none of this was checked against a measurement.", "states": [{"carriers": "two electrons", "structure_in_HSE06": "One Ga lies 0.44 Å inwards and 0.91 Å sideways from a site of Ga, with 2 Ga at 2.42 and 2.65 Å and 2 Se at 2.49 Å. From it, that site's other neighbours are 1 Se at 3.48 Å. One Ga lies 0.45 Å inwards and 0.92 Å sideways from a site of Ga, with 2 Ga at 2.42 and 2.65 Å and 2 Se at 2.48 and 2.50 Å. From it, that site's other neighbours are 1 Se at 3.50 Å. Those two sites are 4.51 Å apart.", "transition": "(0/-2)", "below_the_conduction_band_eV": {"HSE06": -0.55, "screened hybrid": -0.11, "r²SCAN+rVV10": -0.57}}, {"carriers": "a hole", "structure_in_HSE06": "No bond is made or broken. The largest moment is 0.08 μB, on Se.", "transition": "(+1/0)", "above_the_valence_band_eV": {"HSE06": -0.27, "screened hybrid": 0.17}}, {"carriers": "two holes", "structure_in_HSE06": "Of the host's atoms, these have drawn apart: Ga–Ga from 2.46 to 4.26 Å.", "transition": "(+2/0)", "above_the_valence_band_eV": {"HSE06": -0.57, "screened hybrid": -0.21, "r²SCAN+rVV10": -0.91}}]}, "formation_energy_eV_per_formula_unit": {"HSE06": -1.42, "r²SCAN+rVV10": -1.26, "rev-vdW-DF2": -1.06}}, "formation_energy_when_neutral_eV": {"from solid Ga (Cmce) and solid Se (P3_121)": {"HSE06": 5.71, "r²SCAN+rVV10": 5.6, "rev-vdW-DF2": 4.81}, "Ga-rich": {"HSE06": 2.87, "r²SCAN+rVV10": 3.08, "rev-vdW-DF2": 2.7}, "Se-rich": {"HSE06": 7.13, "r²SCAN+rVV10": 6.86, "rev-vdW-DF2": 5.87}}, "energy_to_part_it_into_its_two_neutral_defects_eV": {"HSE06": 0.69, "r²SCAN+rVV10": 0.71, "rev-vdW-DF2": 0.65}, "charge_with_the_Fermi_level_at_mid_gap": {"HSE06": "0", "screened hybrid": "0", "r²SCAN+rVV10": "0", "rev-vdW-DF2": "0"}, "charges_stable_within_the_gap": {"HSE06": [1, 0, -1], "screened hybrid": [1, 0, -1, -2]}, "charge_transition_levels": [{"transition": "(+2/+1)", "from_the_vacuum_eV": {"HSE06": -6.69, "screened hybrid": -6.77, "r²SCAN+rVV10": -6.72, "rev-vdW-DF2": -6.69, "r²SCAN+rVV10 with spin–orbit coupling": -6.72}, "above_the_valence_band_eV": {"HSE06": -0.38, "screened hybrid": 0.02, "r²SCAN+rVV10": -0.64, "rev-vdW-DF2": -0.67, "r²SCAN+rVV10 with spin–orbit coupling": -0.66}, "below_the_conduction_band_eV": {"HSE06": 3.23, "screened hybrid": 3.71, "r²SCAN+rVV10": 3.23, "rev-vdW-DF2": 2.54, "r²SCAN+rVV10 with spin–orbit coupling": 3.23}, "notes_on_the_results": {"caution": ["In HSE06 and the screened hybrid the perfect sheet's own level for trapped holes is deeper than this one or within 0.2 eV of it, so in this step the defect holds them little better, if at all. At the charge +2, r²SCAN+rVV10 has another shape or spin than HSE06, and rev-vdW-DF2 starts from that."]}}, {"transition": "(+1/0)", "from_the_vacuum_eV": {"HSE06": -5.58, "screened hybrid": -5.74, "r²SCAN+rVV10": -5.62, "rev-vdW-DF2": -5.57, "r²SCAN+rVV10 with spin–orbit coupling": -5.62}, "above_the_valence_band_eV": {"HSE06": 0.73, "screened hybrid": 1.05, "r²SCAN+rVV10": 0.46, "rev-vdW-DF2": 0.45, "r²SCAN+rVV10 with spin–orbit coupling": 0.44}, "below_the_conduction_band_eV": {"HSE06": 2.12, "screened hybrid": 2.68, "r²SCAN+rVV10": 2.13, "rev-vdW-DF2": 1.41, "r²SCAN+rVV10 with spin–orbit coupling": 2.13}}, {"transition": "(0/-1)", "caution": "Some of these results are doubtful; see the notes after them.", "from_the_vacuum_eV": {"HSE06": -4.68, "screened hybrid": -4.75, "r²SCAN+rVV10": -4.66, "rev-vdW-DF2": -4.77, "r²SCAN+rVV10 with spin–orbit coupling": -4.66}, "above_the_valence_band_eV": {"HSE06": 1.63, "screened hybrid": 2.04, "r²SCAN+rVV10": 1.42, "rev-vdW-DF2": 1.25, "r²SCAN+rVV10 with spin–orbit coupling": 1.4}, "below_the_conduction_band_eV": {"HSE06": 1.22, "screened hybrid": 1.7, "r²SCAN+rVV10": 1.17, "rev-vdW-DF2": 0.62, "r²SCAN+rVV10 with spin–orbit coupling": 1.17}, "notes_on_the_results": {"caution": ["At the charge -1, r²SCAN+rVV10 has another shape or spin than HSE06, and rev-vdW-DF2 starts from that."]}}, {"transition": "(-1/-2)", "caution": "Some of these results are doubtful; see the notes after them.", "from_the_vacuum_eV": {"HSE06": -3.38, "screened hybrid": -3.46, "r²SCAN+rVV10": -3.39, "rev-vdW-DF2": -3.55, "r²SCAN+rVV10 with spin–orbit coupling": -3.39}, "above_the_valence_band_eV": {"HSE06": 2.93, "screened hybrid": 3.33, "r²SCAN+rVV10": 2.69, "rev-vdW-DF2": 2.46, "r²SCAN+rVV10 with spin–orbit coupling": 2.67}, "below_the_conduction_band_eV": {"HSE06": -0.08, "screened hybrid": 0.41, "r²SCAN+rVV10": -0.1, "rev-vdW-DF2": -0.6, "r²SCAN+rVV10 with spin–orbit coupling": -0.1}, "notes_on_the_results": {"caution": ["At the charge -1, r²SCAN+rVV10 has another shape or spin than HSE06, and rev-vdW-DF2 starts from that."]}}], "agreement_of_the_methods": "HSE06, r²SCAN+rVV10 and rev-vdW-DF2 agree on the sign of the formation energy from the elements, and span 0.90 eV, or 16% of the largest. HSE06, screened hybrid, r²SCAN+rVV10 and rev-vdW-DF2 agree on its charge at mid-gap. From the vacuum, the 4 functionals' (+2/+1) levels span 0.08 eV, or 3% of HSE06's gap. From the vacuum, the 4 functionals' (+1/0) levels span 0.17 eV, or 6% of HSE06's gap. From the vacuum, the 4 functionals' (0/-1) levels span 0.11 eV, or 4% of HSE06's gap. From the vacuum, the 4 functionals' (-1/-2) levels span 0.17 eV, or 6% of HSE06's gap.", "states": [{"charge": 2, "method": "HSE06", "net_spin_μB": 1, "structure": "One Ga lies 0.07 Å outwards and 1.30 Å sideways from a site of Ga, with 3 Ga at 2.50, 2.67 and 2.77 Å and 1 Se at 2.77 Å. One Ga lies 0.07 Å outwards and 1.30 Å sideways from a site of Ga, with 3 Ga at 2.50, 2.67 and 2.78 Å and 1 Se at 2.78 Å. A site of Se is empty, and around it Ga–Ga is 4.14 Å, against 3.78 Å in the perfect sheet. A site of Se is empty, and around it Ga–Ga is 4.15 Å, against 3.78 Å in the perfect sheet.", "largest_moments_μB": ["Ga 0.20", "Ga 0.20", "Ga 0.08", "Ga 0.08", "Ga 0.05"], "Bader_charges_e": ["Ga +0.19", "Ga +0.19"], "one_electron_levels_in_the_gap_eV": {"HSE06": ["0.18: up, filled, 67% on Ga, 33% on Se", "1.49: up, empty, 76% on Ga, 24% on Se", "2.03: up, empty, 65% on Ga, 35% on Se", "2.30: up, empty, 72% on Ga, 28% on Se", "2.73: up, empty, 64% on Ga, 35% on Se", "0.92: down, empty, 74% on Ga, 26% on Se", "1.57: down, empty, 76% on Ga, 24% on Se", "2.09: down, empty, 65% on Ga, 35% on Se", "2.45: down, empty, 71% on Ga, 29% on Se", "2.80: down, empty, 60% on Ga, 40% on Se"], "r²SCAN+rVV10 with spin–orbit coupling": ["0.07: filled", "0.50: empty", "0.88: empty", "0.96: empty", "1.54: empty", "1.59: empty", "1.89: empty", "2.02: empty", "2.37 (×2): empty", "2.41 (×2): empty", "2.51 (×2): empty", "2.54: empty"]}, "charge_correction_eV": 2.87, "nearest_atoms": ["Ga -0.82 0.97 1.21", "Ga 0.44 -1.19 1.21", "Se -2.14 -1.23 2.24", "Ga -0.52 -0.30 -1.24", "Ga -2.55 3.00 1.04", "Ga 1.32 -3.70 1.04", "Ga 3.48 -0.17 1.05", "Ga 1.60 3.10 1.04", "Ga -4.24 -0.28 1.17", "Ga -2.36 -3.53 1.17", "Se -2.35 5.06 2.31", "Se 3.21 -4.57 2.31", "Se 1.36 5.10 2.35", "Se 5.10 -1.37 2.35", "Ga -2.47 3.02 -1.42", "Ga 1.38 -3.65 -1.43", "Se 3.23 1.86 2.36", "Se -0.50 -4.64 2.34", "Se -4.27 1.89 2.35", "Se 1.35 -1.40 -2.47", "Se -0.53 1.87 -2.47"], "next_states_found": [{"higher_by_eV": {"HSE06": 0.01}, "net_spin_μB": 1, "structure": "One Ga lies 0.24 Å outwards and 1.21 Å sideways from a site of Ga, with 2 Ga at 2.53 and 2.70 Å and 1 Se at 2.61 Å. From it, that site's other neighbours are 1 Ga at 2.96 Å. One Ga lies 1.10 Å from the sheet's middle plane, in a hollow, with 4 Ga at 2.53, 2.67 (×2) and 2.85 Å. A site of Se is empty, and around it Ga–Ga is 4.02 Å, against 3.78 Å in the perfect sheet. A site of Se is empty, and around it Ga–Ga is 4.18 Å, against 3.78 Å in the perfect sheet."}]}, {"charge": 1, "method": "HSE06", "net_spin_μB": 0, "structure": "One Ga lies 1.27 Å sideways from a site of Ga, with 4 Ga at 2.43, 2.58, 2.62 and 2.85 Å. From it, that site's other neighbours are 1 Se at 2.96 Å. One Ga lies 0.66 Å inwards and 0.91 Å sideways from a site of Se, with 2 Ga at 2.43 and 2.59 Å and 1 Se at 2.73 Å. From it, that site's other neighbours are 1 Ga at 3.19 Å. A site of Se is empty, and around it Ga–Ga is 3.81 Å, against 3.78 Å in the perfect sheet.", "Bader_charges_e": ["Ga +0.04", "Ga +0.21"], "one_electron_levels_in_the_gap_eV": {"HSE06": ["0.04: up, filled, 59% on Se, 41% on Ga", "0.35: up, filled, 69% on Ga, 31% on Se", "1.59: up, empty, 75% on Ga, 25% on Se", "2.03: up, empty, 66% on Ga, 34% on Se", "2.69: up, empty, 67% on Ga, 33% on Se", "2.83: up, empty, 64% on Ga, 36% on Se", "0.04: down, filled, 59% on Se, 41% on Ga", "0.35: down, filled, 69% on Ga, 31% on Se", "1.59: down, empty, 75% on Ga, 25% on Se", "2.03: down, empty, 66% on Ga, 34% on Se", "2.69: down, empty, 67% on Ga, 33% on Se", "2.83: down, empty, 64% on Ga, 36% on Se"], "r²SCAN+rVV10 with spin–orbit coupling": ["0.24 (×2): filled", "1.08 (×2): empty", "1.60 (×2): empty", "2.25 (×2): empty", "2.43 (×2): empty"]}, "charge_correction_eV": 0.74, "nearest_atoms": ["Ga -0.67 0.96 1.10", "Ga 0.46 -1.12 1.66", "Se -2.19 -1.30 2.27", "Ga 1.24 -3.54 1.19", "Ga -0.65 -0.17 -1.22", "Ga -2.43 2.88 0.96", "Ga 1.37 2.95 1.07", "Ga 3.45 -0.17 1.07", "Se -2.40 5.00 2.26", "Se 3.15 -4.59 2.37", "Se 1.28 5.05 2.29", "Ga -4.24 -0.30 1.15", "Se -4.26 1.88 2.28", "Ga 1.21 2.92 -1.43", "Se 3.17 1.87 2.36", "Se 5.06 -1.39 2.38", "Ga -2.41 -3.55 1.20", "Se -0.58 -4.69 2.38", "Ga -2.51 3.03 -1.49"], "next_states_found": [{"higher_by_eV": {"HSE06": 0.28}, "net_spin_μB": 2, "structure": "One Ga lies 0.95 Å inwards and 0.46 Å sideways from a site of Se, with 3 Ga at 2.56 (×2) and 2.61 Å. A site of Se is empty, and around it Ga–Ga is 2.64, 3.63 and 4.02 Å, against 3.78 Å in the perfect sheet. The two sites are 3.78 Å apart, in one plane of atoms. Of the host's atoms, these have drawn together: Ga–Ga from 3.78 to 2.64 Å."}]}, {"charge": 0, "method": "HSE06", "net_spin_μB": 1, "structure": "One Ga lies 0.68 Å inwards and 0.50 Å sideways from a site of Se, with 3 Ga at 2.46, 2.54 and 2.56 Å. A site of Se is empty, and around it Ga–Ga is 2.63, 3.16 and 3.71 Å, against 3.78 Å in the perfect sheet. The two sites are 3.77 Å apart, in one plane of atoms. Of the host's atoms, these have drawn together: Ga–Ga from 3.78 to 2.63 Å.", "largest_moments_μB": ["Ga 0.25", "Ga 0.24", "Ga 0.08", "Ga 0.06"], "Bader_charges_e": ["Ga +0.12"], "one_electron_levels_in_the_gap_eV": {"HSE06": ["0.18: up, filled, 53% on Ga, 48% on Se", "0.41: up, filled, 70% on Ga, 30% on Se", "0.66: up, filled, 71% on Ga, 29% on Se", "2.11: up, empty, 68% on Ga, 32% on Se", "2.75: up, empty, 69% on Ga, 31% on Se", "0.20: down, filled, 53% on Ga, 47% on Se", "0.51: down, filled, 71% on Ga, 29% on Se", "1.62: down, empty, 74% on Ga, 25% on Se", "2.18: down, empty, 67% on Ga, 33% on Se", "2.83: down, empty, 63% on Ga, 37% on Se"], "r²SCAN+rVV10 with spin–orbit coupling": ["0.11 (×2): filled", "0.32: filled", "0.39: filled", "0.58: filled", "1.22: empty", "1.66: empty", "1.76: empty", "2.34: empty", "2.41: empty"]}, "nearest_atoms": ["Ga 0.77 -1.45 1.68", "Ga -1.01 0.18 1.25", "Ga -2.55 2.29 1.04", "Ga 1.07 -3.94 1.25", "Ga 1.16 2.47 1.09", "Ga 3.16 -0.67 1.17", "Ga -0.86 -0.60 -1.17", "Se -2.60 -1.62 2.31", "Se -2.60 4.51 2.27", "Se 1.08 4.60 2.30", "Se 2.98 -5.04 2.39", "Se 3.00 1.48 2.36", "Se -0.79 -5.05 2.41", "Se -4.53 1.46 2.29", "Ga 3.02 -0.73 -1.30", "Se 4.92 -1.81 2.40"]}, {"charge": -1, "method": "HSE06", "net_spin_μB": 0, "structure": "One Ga lies 0.55 Å inwards and 0.42 Å sideways from a site of Se, with 3 Ga at 2.41 and 2.46 (×2) Å. A site of Se is empty, and around it Ga–Ga is 2.62, 3.43 and 3.79 Å, against 3.78 Å in the perfect sheet. The two sites are 3.78 Å apart, in one plane of atoms. Of the host's atoms, these have drawn together: Ga–Ga from 3.78 to 2.62 Å.", "Bader_charges_e": ["Ga +0.13"], "one_electron_levels_in_the_gap_eV": {"HSE06": ["0.09: filled, 62% on Se, 38% on Ga", "0.36: filled, 58% on Ga, 42% on Se", "0.66: filled, 73% on Ga, 27% on Se", "0.99: filled, 72% on Ga, 28% on Se", "2.30: empty, 69% on Ga, 31% on Se"], "r²SCAN+rVV10 with spin–orbit coupling": ["0.06 (×2): filled", "0.22 (×2): filled", "0.51 (×2): filled", "0.93 (×2): filled", "1.80 (×2): empty", "2.53 (×2): empty"]}, "charge_correction_eV": 0.7, "nearest_atoms": ["Ga 0.83 -1.46 1.87", "Ga -1.07 0.02 1.40", "Ga -2.54 2.18 1.14", "Ga 0.91 -3.87 1.40", "Ga 3.02 -0.65 1.31", "Ga 1.23 2.55 1.09", "Ga -0.87 -0.62 -1.06", "Se -2.63 4.49 2.30", "Se -2.76 -1.68 2.38", "Se 2.91 -5.02 2.43", "Se 1.06 4.66 2.32", "Se 3.01 1.58 2.41", "Se -4.61 1.45 2.33"], "next_states_found": [{"higher_by_eV": {"HSE06": 0.42}, "net_spin_μB": 2, "structure": "One Ga lies 0.91 Å inwards and 0.87 Å sideways from a site of Se, with 4 Ga at 2.43, 2.55 and 2.67 (×2) Å. One Ga lies 0.60 Å inwards and 0.67 Å sideways from a site of Se, with 3 Ga at 2.43, 2.54 and 2.66 Å. A site of Ga is empty, and around it Ga–Se is 4.10 Å, against 4.22 Å in the perfect sheet."}]}, {"charge": -2, "method": "HSE06", "net_spin_μB": 1, "structure": "One Ga lies 0.29 Å outwards and 0.98 Å sideways from a site of Ga, with 4 Ga at 2.44, 2.55, 2.62 and 2.88 Å and 1 Se at 2.84 Å. One Ga lies 0.53 Å inwards and 0.48 Å sideways from a site of Se, with 3 Ga at 2.44 (×2) and 2.47 Å. A site of Se is empty, and around it Ga–Ga is 3.59 Å, against 3.78 Å in the perfect sheet.", "largest_moments_μB": ["Ga 0.28", "Ga 0.12", "Ga 0.10", "Se 0.08", "Se 0.05", "Se 0.05"], "Bader_charges_e": ["Ga +0.10", "Ga +0.14"], "one_electron_levels_in_the_gap_eV": {"HSE06": ["0.07: up, filled, 62% on Se, 38% on Ga", "0.14: up, filled, 62% on Se, 38% on Ga", "0.36: up, filled, 52% on Ga, 48% on Se", "0.67: up, filled, 71% on Ga, 29% on Se", "1.08: up, filled, 73% on Ga, 27% on Se", "1.55: up, filled, 65% on Ga, 35% on Se", "0.10: down, filled, 62% on Se, 38% on Ga", "0.18: down, filled, 62% on Se, 38% on Ga", "0.42: down, filled, 55% on Ga, 45% on Se", "0.74: down, filled, 72% on Ga, 28% on Se", "1.15: down, filled, 72% on Ga, 28% on Se", "2.36: down, empty, 67% on Ga, 33% on Se"], "r²SCAN+rVV10 with spin–orbit coupling": ["0.08 (×2): filled", "0.15 (×2): filled", "0.32: filled", "0.36: filled", "0.61: filled", "0.66: filled", "1.04: filled", "1.12: filled", "1.44: filled", "1.95: empty"]}, "charge_correction_eV": 2.86, "nearest_atoms": ["Ga -0.63 0.15 1.56", "Ga 1.13 -1.51 1.92", "Ga -0.43 -0.64 -0.93", "Ga -2.25 2.08 1.19", "Ga 1.21 -3.93 1.42", "Ga 1.33 2.23 1.20", "Ga 3.33 -0.71 1.27", "Se -2.45 -1.83 2.47", "Se -2.30 4.41 2.32", "Se 1.39 4.52 2.31", "Se 3.23 -5.10 2.42", "Ga -2.40 -3.99 1.36", "Se 3.38 1.48 2.40", "Ga -4.31 -0.86 1.31", "Se -4.32 1.35 2.40"]}], "lowest_neutral_shapes_of_the_search": [{"method": "r²SCAN+rVV10, roughly, in the small cell", "above_the_lowest_eV": 0.0, "net_spin_μB": 1, "structure": "One Ga lies 0.70 Å inwards and 0.47 Å sideways from a site of Se, with 3 Ga at 2.46, 2.52 and 2.54 Å. A site of Se is empty, and around it Ga–Ga is 2.62, 2.95 and 3.59 Å, against 3.75 Å in the perfect sheet. The two sites are 3.75 Å apart, in one plane of atoms. Of the host's atoms, these have drawn together: Ga–Ga from 3.75 to 2.62 Å."}, {"method": "r²SCAN+rVV10, roughly, in the small cell", "above_the_lowest_eV": 0.67, "net_spin_μB": 1, "structure": "One Ga lies 1.06 Å sideways from a site of Ga, with 4 Ga at 2.49, 2.58 (×2) and 2.87 Å and 1 Se at 2.70 Å. One Ga lies 0.34 Å outwards and 1.07 Å sideways from a site of Se, with 2 Ga at 2.57 and 2.68 Å. From it, that site's other neighbours are 1 Ga at 3.29 Å. Around a taken site of Se, Ga–Ga has closed from 3.75 to 2.97 Å. A site of Se is empty, and around it Ga–Ga is 3.56 Å, against 3.75 Å in the perfect sheet."}], "run_times": ["r²SCAN+rVV10 single point in our DFT code (48 atoms): 17 s on 4 vCPUs (AMD EPYC).", "r²SCAN+rVV10 rough relaxations of the search, up to eight in turn, in our DFT code, 18 runs (47 atoms): 69 to 2,056 s each on 4 vCPUs (AMD EPYC 9755).", "relaxations with a learned potential, and not DFT (47 atoms): 8 s on one shared H100.", "r²SCAN+rVV10 single point in our DFT code, 7 runs (143 to 144 atoms): 64 to 329 s each on 16 vCPUs (AMD EPYC, AMD EPYC 9755).", "r²SCAN+rVV10 relaxation in our DFT code, 12 runs (143 atoms): 283 to 780 s each on 16 vCPUs (AMD EPYC 9755, Intel Xeon 6975P-C).", "HSE06 single point in our DFT code (144 atoms): 14 s on one H200.", "HSE06 relaxation in our DFT code, 20 runs (143 atoms): 15 to 43 s each on one H100.", "HSE06 search for a lower electronic state in our DFT code, 6 runs (143 atoms): 41 to 50 s each on one H100.", "r²SCAN+rVV10 search for a lower electronic state in our DFT code, 6 runs (143 atoms): 418 to 726 s each on 16 vCPUs (AMD EPYC 9755).", "screened hybrid single point in our DFT code (144 atoms): 48 s on one H200.", "screened hybrid single point with a search for a lower electronic state in our DFT code, 5 runs (143 atoms): 65 to 152 s each on one H100.", "rev-vdW-DF2 single point in our DFT code (144 atoms): 47 s on 16 vCPUs (AMD EPYC).", "rev-vdW-DF2 relaxation with a search for a lower electronic state in our DFT code, 5 runs (143 atoms): 266 to 912 s each on 16 vCPUs (AMD EPYC 9755).", "r²SCAN+rVV10 spin–orbit single point in our DFT code (144 atoms): 16 s on one H200.", "r²SCAN+rVV10 spin–orbit single point with a search for a lower electronic state in our DFT code, 5 runs (143 atoms): 15 to 47 s each on one H100."]}